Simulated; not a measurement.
{"formula": "Rb3HSe2O8", "space_group": "C2/c", "property": "band gap under pressure", "method": {"name": "r²SCAN, from cells of slightly less and more volume with the shape and atoms relaxed, at 0 K", "program": "dft", "known_error": "In our tests of r²SCAN on nine mostly stiff crystals without moments, the gap's dE/d ln V was on average 1.0 eV from the measured one and its dE/dP 7 meV per GPa, though a soft crystal's error per GPa can be many times that."}, "notes": ["The remaining notes are on the crystal's structure and ground state.", "The gap in r²SCAN is typically 20 to 30% too narrow, by our tests."], "values": {"gap_slope_with_pressure_meV_per_GPa": 59.7, "gap_slope_with_log_volume_eV": -1.4, "least_direct_gap_slope_with_log_volume_eV": -1.4, "hydrostatic_bulk_modulus_GPa": 23.5}, "structure": {"cell": {"a": 15.453, "b": 6.104, "c": 10.458, "beta": 102.92}, "sites": [["Rb", "4e", 0, 0.2437, 0.25], ["Rb", "8f", 0.1931, 0.269, 0.6521], ["H", "4a", 0, 0, 0], ["Se", "8f", 0.1168, 0.2232, 0.9637], ["O", "8f", 0.0059, 0.1706, 0.9429], ["O", "8f", 0.1275, 0.4519, 0.8883], ["O", "8f", 0.1555, 0.2396, 0.1225], ["O", "8f", 0.1578, 0.0129, 0.9004]], "relaxed_in": "r²SCAN", "starting_structure": "a calculated one from the Materials Project"}, "ground_state": {"method": "r²SCAN", "program": "dft", "energy_above_hull_meV_per_atom": 0, "band_gap_eV": 4.71, "magnetic_order": "none"}, "notes_on_the_results": {"notes": ["With 2% less and more volume (steps of 0.02 in ln V), and the shape and atoms relaxed, the pressure changes by +0.50 and −0.44 GPa, which is a bulk modulus of 23.5 GPa. Each 1% of volume changes a by 0.37%, b by 0.42% and c by 0.26%, and the angles too.", "The r²SCAN gap changes by +28 meV when squeezed and by −28 meV when stretched, so dE/d ln V is −1.40 eV and dE/dP is 59.7 meV per GPa.", "The gap stays direct, so the least direct gap has nearly the same slope."]}, "run_times": {"this_property": ["r²SCAN relaxation in a fixed cell, 9 runs (28 atoms, 100 k-points): from 21 s (2 steps) to 49 s (6 steps) on 16 vCPUs (AMD EPYC), summing to 4.9 min.", "r²SCAN single point with band energies, 3 runs (28 atoms, 24 k-points, bands at 32 k-points): 12 to 14 s each on 16 vCPUs (AMD EPYC), summing to 39 s.", "Together these used 88 vCPU-minutes."]}}